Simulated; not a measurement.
{"material": "R-3m Bi(0001) on Pm-3m PrMg(110)", "family": "joints between two conductors", "design": {"substrate": "PrMg", "film": "Bi", "fit": 1}, "method": "One abrupt interface between two stoichiometric slabs in vacuum, at 0 K, with the film strained to the substrate. Indices are on the axes of each space group's standard setting. Each crystal was relaxed beforehand in r²SCAN+rVV10 in VASP. The learned potential PET-MAD ranked its faces and endings, and with D3 chose the arrangement, and but for magnetic metals and some other magnets set the film's thinning and inner displacements and each slab's far face, which DFT holds as they are. r²SCAN+rVV10 in our DFT code (PAW, 480 eV, dipole correction) relaxed up to 6 Å on each side of the interface, and the same atoms of each slab alone, for up to three pairs of endings. The values are those of the pair with the highest work of separation less the cost of its two cuts, which is the potential's less what the bare slabs gain in DFT.", "check_against_measurements": {"summary": "The works were compared with published values for 30 pairs. The 6 pairs of solid elements, whose values rest on estimated surface energies, were 0.27 J/m² off (root mean square), but the 24 of a metal on a carbide, nitride or boride, mostly measured as liquid drops and then raised by 28% (the median by which the solid metals' calculated surface energies exceed their liquids' measured surface tensions), were 1.3 J/m² too high on average, and their differences hardly beat predicting none (1.15 against 1.26 J/m²). The work functions of 41 faces, nearly all of elements, were 0.31 eV off, and 0.11 eV too low on average. Works between other compounds, and the distance, are unchecked. About a fifth of the library was added after this comparison: most of its magnets, ordered alloys and semimetals, every crystal of over 24 atoms, and those with Pr, Nd or a noble gas.", "properties": {"work of separation": {"bar": "missed, with an error in a change of 1.18 J/m², against a bar of 0.45 and 1.44 for predicting no change", "least_change_taken_as_resolved": "1.45 J/m²"}, "contact potential": {"bar": "missed, with an error in a change of 0.41 eV, against a bar of 0.30 and 0.82 for predicting no change", "least_change_taken_as_resolved": "0.45 eV"}}}, "warnings": ["The 4f electrons of Pr are held in the core, as for a trivalent atom, by pslibrary's PAW files with an added f projector that was set by agreement with VASP.", "Nothing tests how far the two crystals would react in time, or whether this interface could be grown. Other faces, endings or oxygen contents can give very different values."], "caution": "Some of these results are doubtful; see the notes after them.", "substrate": {"formula": "PrMg", "space_group": "Pm-3m", "lattice_lengths_A": [3.909, 3.909, 3.909], "face": "(110)", "cells_in_the_ending": 1, "outer_planes_before_relaxing": "PrMg, PrMg at 2.8 Å", "on_the_relaxed_bare_face": "each element's outermost atom lies at a depth of 0.0 Å for Mg and 0.3 Å for Pr", "bare_work_function_eV": 3.52}, "film": {"formula": "Bi", "space_group": "R-3m", "lattice_lengths_A": [4.524, 4.524, 12.052], "face": "(0001)", "cells_in_the_ending": 1, "outer_planes_before_relaxing": "Bi, Bi at 1.6 Å", "note": "The lattice lengths are the unstrained crystal's, and the bare levels the strained film's.", "bare_work_function_eV": 4.03}, "fit": "5 cells of Bi(0001) on 4 of PrMg(110), with [10-10] along [001], in 86.5 Å² and 70 atoms; the film is strained by −0.2% and −2.2% in the plane and +1.9% along its normal", "values": {"work_of_separation_J_per_m2": 1.15, "shortest_distance_across_A": 2.87, "contact_potential_eV": 0.51}, "standard_errors": {}, "definitions": {"work_of_separation_J_per_m2": "The energy to part the interface into two relaxed slabs, with the film still strained.", "shortest_distance_across_A": "The shortest distance between an atom of the substrate and one of the film.", "contact_potential_eV": "The film's work function less the substrate's, on the bare faces that join."}, "search": ["the learned potential PET-MAD, with D3's dispersion, relaxed 32 placings, and has a work of separation of 1.29 J/m² for this one", "PrMg ends, before relaxing and in one cell of its face, in PrMg, PrMg at 2.8 Å", "Bi ends, before relaxing and in one cell of its face, in Bi, Bi at 1.6 Å", "the potential has no spin, and was given La in place of Pr"], "other_endings": [], "bonding": "shortest distance across 2.87 Å (Bi–Mg, the film's atom first); contacts within 1.17 times their covalent radii and 0.7 Å of both atoms' shortest: Bi–Mg 4.6 per nm² at 2.87–3.21 Å, Bi–Pr 10.4 per nm² at 3.23–3.89 Å", "structure": {"cell_A": [[-7.819, 0.0, 0.0], [-3.909, -11.058, 0.0], [0.0, 0.0, 38.4]], "symbols": "Pr Mg Pr Mg Pr Mg Pr Mg Pr Mg Pr Mg Pr Mg Pr Mg Pr Mg Pr Mg Pr Mg Pr Mg Pr Mg Pr Mg Pr Mg Pr Mg Pr Mg Pr Mg Pr Mg Pr Mg Bi Bi Bi Bi Bi Bi Bi Bi Bi Bi Bi Bi Bi Bi Bi Bi Bi Bi Bi Bi Bi Bi Bi Bi Bi Bi Bi Bi Bi Bi", "substrate_atoms": 40, "positions_from_the_learned_potential_A": [[-7.82, -5.54, 7.39], [-5.87, -2.77, 7.41], [-7.82, -2.76, 10.13], [-5.86, -5.53, 10.11], [-7.82, -5.53, 12.94], [-5.86, -2.76, 12.94], [-7.77, -2.78, 15.69], [-5.78, -5.51, 15.99], [-7.88, -5.53, 18.89], [-5.58, -2.77, 18.36], [-3.91, -5.54, 7.39], [-1.96, -2.77, 7.41], [-3.91, -2.76, 10.13], [-9.77, -5.53, 10.11], [-3.91, -5.53, 12.94], [-1.95, -2.76, 12.94], [-3.97, -2.7, 15.54], [-1.98, -5.51, 15.88], [-3.67, -5.52, 18.73], [-2.22, -2.64, 18.09], [-3.91, -0.01, 7.39], [-5.87, -8.3, 7.41], [-7.82, -8.29, 10.13], [-5.86, -11.05, 10.11], [-7.82, -11.06, 12.94], [-5.86, -8.29, 12.94], [-7.78, -8.24, 15.69], [-1.95, -0.02, 16.04], [-7.82, -10.71, 18.99], [-5.58, -8.27, 18.38], [-7.82, -0.01, 7.39], [-9.78, -8.3, 7.41], [-3.91, -8.29, 10.13], [-9.77, -11.05, 10.11], [-3.91, -11.06, 12.94], [-9.77, -8.29, 12.94], [-3.97, -8.32, 15.55], [-9.77, -11.01, 16.04], [-7.81, -0.33, 18.97], [-10.03, -8.4, 18.09], [-10.6, -9.96, 31.01], [-8.01, -1.11, 29.38], [-5.45, -1.13, 26.81], [-10.7, -9.99, 25.15], [-4.02, -3.43, 22.88], [-5.5, -1.33, 21.27], [-2.78, -1.12, 31.01], [-4.1, -3.33, 29.38], [-1.54, -3.34, 26.81], [-2.88, -1.11, 25.15], [-8.17, -5.56, 22.71], [-1.61, -3.21, 20.88], [-2.78, -5.54, 31.01], [-4.1, -7.75, 29.38], [-9.35, -7.76, 26.81], [-2.86, -5.55, 25.22], [-8.08, -10.02, 22.81], [-9.43, -7.88, 20.88], [-6.69, -3.33, 31.01], [-8.01, -5.54, 29.38], [-5.45, -5.55, 26.81], [-6.77, -3.35, 25.14], [-4.02, -7.68, 22.89], [-5.54, -5.56, 21.31], [-6.69, -7.75, 31.01], [-8.01, -9.96, 29.38], [-5.45, -9.98, 26.81], [-6.77, -7.75, 25.14], [-8.08, -1.09, 22.81], [-5.49, -9.77, 21.28]], "relaxed_positions_A": [[-7.82, -5.54, 7.39], [-5.87, -2.77, 7.41], [-7.82, -2.76, 10.13], [-5.86, -5.53, 10.11], [-7.82, -5.53, 12.94], [-5.86, -2.76, 12.94], [-7.78, -2.79, 15.68], [-5.84, -5.52, 15.92], [-7.82, -5.52, 18.85], [-5.65, -2.78, 18.35], [-3.91, -5.54, 7.39], [-1.96, -2.77, 7.41], [-3.91, -2.76, 10.13], [-9.77, -5.53, 10.11], [-3.91, -5.53, 12.94], [-1.95, -2.76, 12.94], [-3.95, -2.74, 15.57], [-1.93, -5.53, 15.85], [-3.78, -5.52, 18.61], [-2.17, -2.64, 18.11], [-3.91, -0.01, 7.39], [-5.87, -8.3, 7.41], [-7.82, -8.29, 10.13], [-5.86, -11.05, 10.11], [-7.82, -11.06, 12.94], [-5.86, -8.29, 12.94], [-7.77, -8.26, 15.69], [-1.95, -0.03, 15.99], [-7.81, -10.8, 18.88], [-5.64, -8.27, 18.38], [-7.82, -0.01, 7.39], [-9.78, -8.3, 7.41], [-3.91, -8.29, 10.13], [-9.77, -11.05, 10.11], [-3.91, -11.06, 12.94], [-9.77, -8.29, 12.94], [-3.95, -8.32, 15.58], [-9.76, -11.02, 15.99], [-7.8, -0.24, 18.85], [-9.99, -8.39, 18.12], [-10.59, -9.96, 31.04], [-8.0, -1.11, 29.42], [-5.44, -1.12, 26.84], [-10.68, -9.97, 25.2], [-4.02, -3.4, 22.9], [-5.52, -1.36, 21.19], [-2.77, -1.11, 31.04], [-4.09, -3.32, 29.42], [-1.53, -3.33, 26.84], [-2.86, -1.11, 25.19], [-8.16, -5.55, 22.73], [-1.61, -3.24, 20.87], [-2.77, -5.53, 31.04], [-4.09, -7.74, 29.42], [-9.35, -7.76, 26.84], [-2.87, -5.55, 25.22], [-8.12, -10.0, 22.74], [-9.43, -7.84, 20.88], [-6.68, -3.32, 31.04], [-8.0, -5.53, 29.42], [-5.44, -5.55, 26.84], [-6.76, -3.34, 25.15], [-4.03, -7.71, 22.91], [-5.51, -5.57, 21.34], [-6.68, -7.75, 31.04], [-8.0, -9.95, 29.42], [-5.44, -9.97, 26.84], [-6.76, -7.75, 25.15], [-8.1, -1.14, 22.76], [-5.51, -9.78, 21.22]], "largest_force_eV_per_A": 0.065}, "notes_on_the_results": {"warnings": ["Bi has few states at its Fermi level, which its faces, strain or doping can therefore move, and it's calculated without spin–orbit coupling."]}, "run_times": ["structure search with the learned potential PET-MAD and D3 (70 atoms): 94 s on 16 vCPUs (AMD EPYC).", "r²SCAN+rVV10 relaxation of a slab in our DFT code, 3 runs (30 to 70 atoms): 23 to 125 s each on 16 vCPUs (AMD EPYC).", "r²SCAN+rVV10 single point of a slab in our DFT code (70 atoms): 180 s on 60 vCPUs (AMD EPYC).", "r²SCAN+rVV10 single point of a slab in our DFT code, 2 runs (30 to 40 atoms): 78 to 163 s each on 16 vCPUs (AMD EPYC)."]}